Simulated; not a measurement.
{"series": "The resistivity of P in place of an atom in conductors for wiring (those whose own defects typically add over 60 µΩ·cm per at.%)", "what_changes": "the conductor, and the site in a compound", "about": "These values are gathered from the members' own records, and the series may have further members that aren't given here. A pair of members is compared in the methods that have both. The methods disagree on it if two put it in opposite orders, each by more than any stated margin, and it's otherwise too close to tell if one is within that margin. Signs are counted likewise. A percentage is null where the mean size is within the margin. Agreement between methods doesn't show that they're right.", "quantities": [{"quantity": "the added resistivity in the dilute limit, in µΩ·cm per at.%, as a mean over directions", "methods_and_checks": ["The cold residual resistivity of a lone relaxed defect, by plane-wave PAW DFT, with no spin–orbit coupling. This method passed its lab check on elemental metals. The main method differed from the measured residual resistivities of 67 solutes and vacancies, in 12 elemental metals, by 30% on average, where our limit for passing is 35%. The 6 vacancies were off by a factor of 1.6 on average (5 too high), and the 12 solutes in cobalt by a factor of 1.6 on average (11 too low). The worst was a magnetic solute, too low by a factor of 4.9 in r²SCAN, but within a quarter in three other functionals. The main method differed from 6 less certain values, among them Ru's only two, by a factor of 2.3 on average. We found no measurement for Rh, Ir or a compound."], "members": [{"member": "CoSi: P on the Co site", "note": "Its final runs have a smearing of 0.03 eV, in place of our usual 0.1, unless this note says otherwise. Defects add very much in this crystal, as they do in semimetals. The value is only the slope at vanishing concentration, with the pure, cold crystal's Fermi level. A whole at.% would shift and blur the bands, and may add far less, as it may at room temperature. The small cell's value is 41% higher, so the large one's may not have converged. Its r²SCAN energy of formation is about 0.4 eV lower than in the small cell, and so may not have converged. In r²SCAN it's only metastable, since the same atoms are 0.75 eV lower as a pair: P on one of Si's sites, near Si on the Co site. In r²SCAN, PBEsol, RPBE and LAK the program warns that the defect's disturbance fills the supercell.", "r²SCAN": 2390.0, "PBEsol": 2020.0, "RPBE": 1900.0, "LAK": 2810.0}, {"member": "CoSi: P on the Si site", "note": "Its final runs have a smearing of 0.03 eV, in place of our usual 0.1, unless this note says otherwise. Defects add very much in this crystal, as they do in semimetals. The value is only the slope at vanishing concentration, with the pure, cold crystal's Fermi level. A whole at.% would shift and blur the bands, and may add far less, as it may at room temperature. The small cell's value is 30% higher, so the large one's may not have converged. In r²SCAN, PBEsol, RPBE and LAK the program warns that the defect's disturbance fills the supercell.", "r²SCAN": 51.2, "PBEsol": 45.8, "RPBE": 45.0, "LAK": 57.9}, {"member": "MoSi2: P bound to a vacancy on the Mo site", "note": "Defects add very much in this crystal, as they do in semimetals. The value is only the slope at vanishing concentration, with the pure, cold crystal's Fermi level. A whole at.% would shift and blur the bands, and may add far less, as it may at room temperature.", "r²SCAN": 172.0, "PBEsol": 153.0, "RPBE": 158.0, "LAK": 195.0}, {"member": "MoSi2: P on the Si site", "note": "Defects add very much in this crystal, as they do in semimetals. The value is only the slope at vanishing concentration, with the pure, cold crystal's Fermi level. A whole at.% would shift and blur the bands, and may add far less, as it may at room temperature. The small cell's value is 72% higher, so the large one's may not have converged. In r²SCAN, PBEsol, RPBE and LAK the program warns that the defect's disturbance fills the supercell.", "r²SCAN": 13.9, "PBEsol": 9.91, "RPBE": 11.2, "LAK": 20.2}, {"member": "RhSi: P on the Rh site", "note": "Defects add very much in this crystal, as they do in semimetals. The value is only the slope at vanishing concentration, with the pure, cold crystal's Fermi level. A whole at.% would shift and blur the bands, and may add far less, as it may at room temperature. In r²SCAN it's only metastable, since the same atoms are 0.29 eV lower as a pair: P on one of Si's sites, near Si on the Rh site.", "r²SCAN": 188.0, "PBEsol": 195.0, "RPBE": 204.0, "LAK": 191.0}, {"member": "RhSi: P on the Si site", "note": "Defects add very much in this crystal, as they do in semimetals. The value is only the slope at vanishing concentration, with the pure, cold crystal's Fermi level. A whole at.% would shift and blur the bands, and may add far less, as it may at room temperature. In r²SCAN, PBEsol, RPBE and LAK the program warns that the defect's disturbance fills the supercell.", "r²SCAN": 21.0, "PBEsol": 21.1, "RPBE": 22.0, "LAK": 22.0}, {"member": "TiSi: P bound to a vacancy on the Ti site", "note": "Defects add very much in this crystal, as they do in semimetals. The value is only the slope at vanishing concentration, with the pure, cold crystal's Fermi level. A whole at.% would shift and blur the bands, and may add far less, as it may at room temperature. In r²SCAN it's only metastable, since the same atoms are 0.11 eV lower as a pair: P on one of Si's sites, near Si on the Ti site.", "r²SCAN": 42.7, "PBEsol": 41.6, "RPBE": 41.6, "LAK": 42.6}, {"member": "TiSi: P on the Si site", "note": "Defects add very much in this crystal, as they do in semimetals. The value is only the slope at vanishing concentration, with the pure, cold crystal's Fermi level. A whole at.% would shift and blur the bands, and may add far less, as it may at room temperature. The small cell's value is 19% higher, so the large one's may not have converged. In r²SCAN, PBEsol, RPBE and LAK the program warns that the defect's disturbance fills the supercell.", "r²SCAN": 4.2, "PBEsol": 3.98, "RPBE": 4.18, "LAK": 4.4}, {"member": "VSi2: P bound to a vacancy on the V site", "note": "Defects add very much in this crystal, as they do in semimetals. The value is only the slope at vanishing concentration, with the pure, cold crystal's Fermi level. A whole at.% would shift and blur the bands, and may add far less, as it may at room temperature. In r²SCAN it's only metastable, since the same atoms are 0.32 eV lower as a pair: P on one of Si's sites, near Si on the V site.", "r²SCAN": 72.4, "PBEsol": 65.9, "RPBE": 68.3, "LAK": 77.2}, {"member": "VSi2: P on the Si site", "note": "Defects add very much in this crystal, as they do in semimetals. The value is only the slope at vanishing concentration, with the pure, cold crystal's Fermi level. A whole at.% would shift and blur the bands, and may add far less, as it may at room temperature.", "r²SCAN": 6.81, "PBEsol": 6.1, "RPBE": 6.2, "LAK": 6.73}, {"member": "WSi2: P bound to a vacancy on the W site", "note": "Defects add very much in this crystal, as they do in semimetals. The value is only the slope at vanishing concentration, with the pure, cold crystal's Fermi level. A whole at.% would shift and blur the bands, and may add far less, as it may at room temperature.", "r²SCAN": 125.0, "PBEsol": 117.0, "RPBE": 117.0, "LAK": 129.0}, {"member": "WSi2: P on the Si site", "note": "Defects add very much in this crystal, as they do in semimetals. The value is only the slope at vanishing concentration, with the pure, cold crystal's Fermi level. A whole at.% would shift and blur the bands, and may add far less, as it may at room temperature. The small cell's value is 73% higher, so the large one's may not have converged. In r²SCAN, PBEsol, RPBE and LAK the program warns that the defect's disturbance fills the supercell.", "r²SCAN": 7.7, "PBEsol": 6.31, "RPBE": 6.75, "LAK": 8.67}], "agreement": {"margin": 0.1, "all methods": {"on_each_member's_sign": {"agree": 12, "disagree": 0}, "on_each_pair's_order": {"agree": 65, "disagree": 1}}, "PBEsol against r²SCAN": {"on_each_member's_sign": {"agree": 12, "disagree": 0}, "on_each_pair's_order": {"agree": 66, "disagree": 0}, "mean_difference": -34.1, "mean_absolute_difference_as_percent_of_the_mean_size": 13.7, "mean_absolute_difference_in_changes_between_members_as_percent_of_their_mean_size": 14.9}, "RPBE against r²SCAN": {"on_each_member's_sign": {"agree": 12, "disagree": 0}, "on_each_pair's_order": {"agree": 66, "disagree": 0}, "mean_difference": -42.6, "mean_absolute_difference_as_percent_of_the_mean_size": 17.6, "mean_absolute_difference_in_changes_between_members_as_percent_of_their_mean_size": 19.5}, "LAK against r²SCAN": {"on_each_member's_sign": {"agree": 12, "disagree": 0}, "on_each_pair's_order": {"agree": 65, "disagree": 1}, "mean_difference": 39.1, "mean_absolute_difference_as_percent_of_the_mean_size": 15.2, "mean_absolute_difference_in_changes_between_members_as_percent_of_their_mean_size": 16.5}}}]}